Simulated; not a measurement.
{"formula": "RbK3H4", "space_group": "Pm-3m", "property": "effective masses", "method": {"name": "r²SCAN without spin–orbit coupling or phonons, as the bare bands' conductivity masses, averaged over each edge's carriers at 300 K", "program": "The DFT code and BoltzTraP2 26.3.1", "known_error": "In our tests against HSE06 with spin–orbit coupling, r²SCAN's mean masses were 8% off for the electrons of 12 semiconductors and 13% off for the holes of nine, which were mostly too light."}, "notes": ["The distance to the next band is the least at one k-point, among the states within 0.1 eV of the edge.", "Spin–orbit coupling splits a degenerate valence top, and in our tests on nine cubic crystals made the holes' density-of-states mass 1.8 times lighter.", "The remaining notes are on the crystal's structure and ground state.", "The gap in r²SCAN is typically 20 to 30% too narrow, by our tests."], "values": {"electron_mass_mₑ": 0.56, "electron_density_of_states_mass_mₑ": 1.2, "effective_density_of_conduction_states_at_300_K_per_cm3": 3.2e+19, "conduction_bottom_at": "R", "distance_to_the_next_conduction_band_eV": 0.0, "hole_mass_mₑ": 1.8, "hole_density_of_states_mass_mₑ": 3.5, "effective_density_of_valence_states_at_300_K_per_cm3": 1.6e+20, "valence_top_at": "R", "distance_to_the_next_valence_band_eV": 0.0}, "structure": {"cell": {"a": 5.758}, "sites": [["Rb", "1a", 0, 0, 0], ["K", "3c", 0, 0.5, 0.5], ["H", "1b", 0.5, 0.5, 0.5], ["H", "3d", 0.5, 0, 0]], "relaxed_in": "r²SCAN", "starting_structure": "a calculated one from the Alexandria database"}, "ground_state": {"method": "r²SCAN", "program": "dft", "energy_above_hull_meV_per_atom": 7, "magnetic_order": "none"}, "notes_on_the_results": {"notes": ["Three bands meet at the conduction bottom, to within 5 meV.", "Three bands meet at the valence top, to within 5 meV."]}, "run_times": {"this_property": ["r²SCAN single point with band energies, 4 runs (8 atoms, 54 k-points): from 6 s (bands at 18 k-points) to 22 s (bands at 107 k-points) on 4 vCPUs (Intel Xeon), summing to 51 s.", "r²SCAN single point with band energies, 2 runs (8 atoms, 54 k-points, bands at 320 k-points): 7 to 11 s each on 16 vCPUs (Intel Xeon).", "BoltzTraP2, band interpolation and Boltzmann transport (8 atoms, 8 bands, 185 irreducible k-points): 10 s on 4 vCPUs (Intel Xeon).", "Together these used 8.9 vCPU-minutes."]}}